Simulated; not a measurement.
{"formula": "LuNi", "space_group": "Pnma", "property": "relaxed structure and ground state", "method": {"name": "PBE0", "program": "dft", "in_general": "The crystal is relaxed with density functional theory in a plane-wave PAW code, using PBE0, a hybrid functional with a quarter of exact exchange, with spin. DFT starts from a learned potential's guess (PET-MAD or PET-OMat) where that lies near the starting structure, and from the starting structure too where the guess goes far. A few collinear magnetic orders are tried wherever a moment survives, and the relaxation keeps the starting symmetry unless such an order lowers it. All this is at 0 K, for perfectly ordered crystals, without zero-point energy, spin–orbit coupling, a Hubbard U or long-range dispersion forces. Here r²SCAN relaxes each crystal first and searches its magnetic orders. PBE0 then relaxes it again on a coarser k-mesh, and its energy is corrected to the usual mesh by the change that r²SCAN shows between the two. In HSE06, where we tested it, that leaves an error of about 2 meV per atom in an insulator, and up to 20 in a metal. Where both functionals give a crystal no moments and a gap of over 0.15 eV, and r²SCAN shows that the coarser mesh displaces its structure, that is corrected in the same way.", "caveats": ["Elemental Ni's magnetic order and energy are in doubt, since its d orbitals have several states. In our tests in HSE06, a ferromagnet of lower symmetry lay 0.05 eV per atom below the cubic one that was compared."]}, "notes": ["PBE0 began from r²SCAN's result, and ran on a coarser k-mesh. Its energy is corrected to the usual mesh by the change that r²SCAN shows between the two, which in a metal leaves it uncertain by 5 to 20 meV per atom.", "Elemental Ni's magnetic order and energy are in doubt, since its d orbitals have several states. In our tests in HSE06, a ferromagnet of lower symmetry lay 0.05 eV per atom below the cubic one that was compared."], "structure": {"cell": {"a": 6.941, "b": 4.077, "c": 5.322}, "sites": [["Lu", "4c", 0.1814, 0.25, 0.1325], ["Ni", "4c", 0.0362, 0.25, 0.6283]], "relaxed_in": "PBE0", "starting_structure": "a calculated one from the Materials Project", "before_relaxation": {"space_group": "Pnma", "cell": {"a": 6.887, "b": 4.015, "c": 5.297}, "sites": [["Lu", "4c", 0.1798, 0.25, 0.1321], ["Ni", "4c", 0.0355, 0.25, 0.626]]}}, "values": {"volume_Å3_per_atom": 18.83, "density_g_per_cm3": 10.3, "formation_energy_eV_per_atom": -0.439, "band_gap_eV": 0.0, "magnetic_order": "none"}, "notes_on_the_results": {"notes": ["Relaxed LuNi: space group Pnma, 8 atoms in the primitive cell, 18.83 Å³ per atom, 10.30 g/cm³", "Neighbours: Lu has 7 Ni at 2.82 to 2.87 Å and 6 Lu (4 at 3.49 and 2 at 3.53 Å). Ni has 2 Ni at 2.50 Å (109° apart) and 7 Lu at 2.82 to 2.87 Å.", "Formation energy: −0.439 eV per atom, from hcp Lu (space group P6_3/mmc, ferromagnetic in the lowest state that our search found in PBE0, unlike the real metal) and fcc Ni (space group Fm-3m, antiferromagnetic in the lowest state that our search found in PBE0, unlike the real metal).", "Magnetism: no moments. No lower state with moments came from a search in r²SCAN, or from a start with high spins in PBE0.", "r²SCAN had relaxed the crystal to 18.42 Å³ per atom.", "Band gap (PBE0): none, so it is a metal."]}, "run_times": {"this_calculation": ["r²SCAN single point, 12 runs (8 atoms): from 6 s (72 k-points) to 41 s (224 k-points, spin-polarised, light settings) on 4 vCPUs (AMD EPYC), summing to 5.0 min.", "r²SCAN single point, 2 runs (16 atoms, 128 k-points, spin-polarised, light settings): 14 to 16 s each on 16 vCPUs (AMD EPYC).", "r²SCAN relaxation (8 atoms, 280 k-points, 6 steps): 14 s on 16 vCPUs (AMD EPYC).", "PBE0 single point, 3 runs (8 atoms, 72 k-points): from 54 s to 7.5 min (spin-polarised) on 16 vCPUs (AMD EPYC), summing to 13 min.", "PBE0 relaxation (8 atoms, 72 k-points, 6 steps): 6.3 min on 16 vCPUs (Intel Xeon).", "Together these used 5.6 vCPU-hours."]}}